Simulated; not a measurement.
{"material": "amorphous As₁₀Se₆₀S₃₀", "family": "selector and phase-change alloys", "design": {"base": "Se", "second": "As", "second_percent": 10, "third": "S", "third_percent": 30, "fourth": null, "fourth_percent": 0}, "nominal_atomic_percent": {"As": 10.0, "S": 30.0, "Se": 60.0}, "method": "One cell of this glass, which learned potentials quenched from the melt and DFT then relaxed. One cell's values scatter about the glass's. The melts were cooled under a load, which was chosen to bring six trial glasses near their measured densities. So fast a quench leaves more disorder than a real glass has, and the composition may really crystallise or unmix. VASP then calculated the cells in r²SCAN+rVV10 at one k-point, without spin. A cell counts as relaxed if no force is over 0.15 eV/Å. A learned potential proposes how the ions follow a strain or a field, and directions in which it slides are pinned. That can leave one cell's modulus a fifth too high. The moduli are Voigt's averages, an upper bound. Neighbours are counted within 0.4 Å of the sum of their covalent radii but not across four-membered rings, and their means are over the atoms. The mean bond length averages each kind of bond's median. The formation energy is from the elements' crystals and molecules, whose runs had their own cutoff and k-meshes, with no correction. The electrons' responses are plain r²SCAN's. The spectrum is of independent electrons on a finer mesh, with the empty bands raised by HSE06's shift. Tauc's line is fitted where α is 100,000 to 400,000 per cm. The index is at 1550 nm, from that spectrum alone. The index leaves out the defects' absorption, below the Tauc gap or under 0.25 eV in r²SCAN. A nearly gapless cell's index can be a fifth from the others'.", "check_against_measurements": {"summary": "Against measurements on chalcogenide films and glasses, this method's mean error, and its root-mean-square error in a change, were: density 3% low and 4% (32 cases, and 1 with no value); Young's modulus 14% low and 20% (32 cases); index 7% high and 11% (18 cases); dielectric constant κ 4% high and 24% (8 cases, and 2 with no value); Tauc gap 22% low and 29% (27 cases). Over amorphous materials of all sorts, they were 1% high and 2% for 50 bond lengths, and 1% high and 13% for 53 coordination numbers. Between like materials the Tauc gap did no better than predicting no change. There were too few cases to judge dielectric constant κ. No formation energy or thermal conductivity was compared.", "properties": {"density": {"bar": "met", "least_change_taken_as_resolved": "10%"}, "Young's modulus": {"bar": "missed, with an error in a change of 20%, against a bar of 13% and 44% for predicting no change", "least_change_taken_as_resolved": "22%"}, "refractive index": {"bar": "missed, with an error in a change of 11%, against a bar of 3.5% and 22% for predicting no change", "least_change_taken_as_resolved": "13%"}, "mean bond length": {"bar": "missed, with an error in a change of 2.7% among films, against a bar of 2% and 22% for predicting no change", "least_change_taken_as_resolved": "4%"}, "mean coordination number": {"bar": "missed, with an error in a change of 13% (15% among films), against a bar of 10% and 69% for predicting no change", "least_change_taken_as_resolved": "17%"}}, "failed": {"Tauc gap, between like materials": "an error in a change of 29%, against a bar of 9% and 24% for predicting no change"}}, "atoms_in_the_cell": {"As": 10, "S": 30, "Se": 60}, "density_g_per_cm3": 3.562, "youngs_modulus_gpa": 11.908, "mean_coordination": 2.1, "mean_bond_length_angstrom": 2.295, "formation_energy_ev_per_atom": 0.07, "bulk_modulus_gpa": 10.051, "shear_modulus_gpa": 4.571, "failures": [], "structure_from_the_learned_potential": {"cubic_cell_side_angstrom": 14.353, "positions_angstrom": {"As": [[8.792, 11.589, 12.725], [9.196, 12.774, 3.301], [13.098, 12.782, 5.473], [14.233, 2.526, 5.54], [0.611, 0.612, 10.187], [2.468, 11.5, 3.445], [12.085, 13.465, 0.901], [12.64, 2.464, 12.294], [1.573, 3.929, 13.767], [2.119, 9.034, 5.559]], "S": [[6.128, 3.142, 7.219], [0.766, 10.126, 4.107], [7.229, 4.808, 6.681], [2.794, 10.586, 1.401], [9.687, 4.059, 8.858], [11.708, 4.052, 9.35], [11.726, 0.757, 2.394], [9.34, 7.78, 5.529], [4.777, 5.829, 8.836], [0.513, 2.027, 8.364], [12.035, 1.977, 5.59], [2.954, 5.361, 12.666], [6.347, 5.114, 13.249], [6.012, 9.285, 0.612], [2.901, 0.282, 10.176], [13.668, 7.0, 2.845], [5.615, 13.114, 5.865], [10.417, 4.897, 2.522], [3.482, 2.194, 9.752], [6.983, 10.533, 11.888], [0.212, 6.77, 10.648], [12.01, 2.163, 10.083], [7.285, 11.565, 8.296], [0.864, 12.862, 0.043], [11.263, 13.533, 11.371], [14.21, 13.29, 1.769], [7.041, 0.652, 11.837], [10.1, 9.468, 4.659], [7.674, 12.168, 1.713], [1.183, 0.313, 13.465]], "Se": [[14.218, 12.825, 9.362], [10.085, 11.056, 6.196], [2.099, 3.759, 3.154], [11.519, 4.529, 12.703], [12.312, 8.191, 1.585], [0.474, 3.312, 11.698], [2.7, 8.411, 1.712], [8.726, 2.756, 14.154], [4.02, 10.392, 4.929], [9.693, 12.177, 10.565], [0.949, 0.515, 4.7], [13.523, 7.586, 4.957], [8.54, 4.421, 3.273], [10.786, 7.122, 7.067], [13.14, 12.408, 11.428], [4.461, 7.831, 0.19], [0.251, 5.856, 14.324], [2.636, 2.384, 7.726], [2.989, 9.15, 10.812], [4.484, 13.631, 7.606], [7.356, 6.619, 3.25], [3.297, 0.939, 1.67], [10.155, 9.668, 13.377], [8.126, 0.534, 13.796], [2.13, 5.797, 4.443], [8.52, 1.144, 10.342], [5.451, 0.633, 2.381], [5.615, 10.965, 13.56], [14.205, 3.222, 3.191], [5.192, 6.021, 2.961], [14.122, 9.407, 12.846], [11.715, 9.212, 10.154], [5.934, 7.242, 10.068], [1.201, 5.548, 9.164], [1.003, 13.11, 6.293], [3.338, 0.722, 13.61], [7.529, 8.0, 8.514], [4.309, 5.585, 5.174], [5.735, 12.51, 9.438], [12.281, 11.082, 7.026], [1.146, 10.102, 7.577], [4.747, 4.183, 12.107], [12.341, 5.795, 5.956], [9.036, 4.092, 5.709], [10.001, 8.266, 11.542], [5.74, 2.173, 5.277], [12.906, 7.491, 9.243], [10.928, 11.66, 2.061], [6.792, 3.817, 0.624], [2.98, 10.611, 8.962], [9.537, 0.706, 2.482], [5.761, 12.603, 2.66], [8.544, 3.583, 10.626], [13.596, 9.963, 0.729], [11.964, 0.131, 6.8], [12.662, 4.598, 0.398], [2.94, 6.789, 8.086], [2.033, 10.247, 12.619], [7.179, 0.337, 5.561], [6.542, 9.72, 7.295]]}}, "structure_relaxed_by_dft": {"cubic_cell_side_angstrom": 14.433, "positions_angstrom": {"As": [[8.9, 11.61, 12.836], [9.306, 13.014, 3.008], [13.152, 13.043, 5.649], [14.151, 2.754, 6.116], [0.712, 0.515, 10.572], [2.487, 11.676, 3.539], [12.414, 13.785, 1.013], [13.039, 2.444, 12.369], [1.666, 4.344, 13.786], [1.859, 9.229, 5.629]], "S": [[6.504, 3.188, 7.678], [0.655, 10.47, 4.153], [7.601, 4.713, 6.814], [2.871, 10.639, 1.485], [10.273, 4.595, 9.046], [12.252, 4.351, 9.621], [11.931, 0.817, 2.649], [9.091, 8.326, 4.98], [4.574, 5.773, 8.503], [0.691, 1.897, 8.732], [12.011, 1.953, 6.239], [3.076, 5.808, 12.744], [6.395, 4.808, 13.488], [6.165, 9.657, 1.142], [3.005, 0.157, 10.615], [13.848, 7.153, 2.867], [5.712, 13.022, 6.222], [10.42, 4.436, 2.453], [3.685, 1.94, 9.895], [7.132, 10.314, 12.194], [0.012, 7.179, 10.112], [12.33, 2.366, 10.164], [7.415, 11.495, 8.652], [1.103, 13.157, 0.204], [11.218, 13.704, 11.541], [0.039, 13.359, 1.939], [7.012, 1.101, 10.145], [10.159, 9.981, 4.426], [7.645, 12.682, 1.481], [1.418, 0.653, 13.989]], "Se": [[14.364, 12.745, 9.928], [10.212, 11.369, 6.153], [1.236, 3.861, 2.998], [11.608, 4.192, 13.157], [12.532, 8.28, 1.457], [0.649, 3.608, 11.712], [2.789, 8.512, 1.861], [7.893, 1.461, 13.591], [3.884, 10.428, 5.043], [9.716, 12.329, 10.654], [0.962, 0.908, 5.038], [13.414, 7.655, 4.947], [8.654, 3.875, 3.377], [10.251, 7.348, 6.579], [13.062, 12.542, 11.882], [5.058, 7.826, 1.13], [0.144, 6.137, 14.269], [2.759, 1.849, 7.888], [2.997, 8.889, 10.743], [4.532, 13.388, 7.974], [7.201, 5.823, 3.105], [3.509, 1.272, 2.158], [10.483, 9.788, 13.24], [6.691, 0.095, 12.15], [2.223, 5.864, 3.762], [9.122, 1.559, 10.118], [5.623, 0.752, 2.916], [5.643, 10.85, 13.731], [13.549, 3.712, 3.951], [5.32, 4.488, 2.984], [14.397, 9.647, 12.825], [11.591, 9.484, 9.765], [5.827, 7.132, 9.713], [0.997, 5.754, 8.827], [1.003, 13.388, 6.41], [3.556, 1.096, 14.184], [7.406, 7.927, 8.174], [4.082, 5.082, 4.926], [5.692, 12.125, 9.789], [12.423, 11.123, 6.946], [1.075, 10.368, 7.699], [4.776, 4.627, 12.0], [11.793, 5.972, 5.494], [9.308, 3.748, 5.88], [10.094, 8.484, 11.357], [5.81, 2.031, 5.947], [12.666, 7.699, 8.776], [11.077, 11.885, 1.807], [6.422, 2.945, 0.245], [3.03, 10.537, 9.04], [9.783, 0.855, 2.239], [5.913, 12.816, 2.811], [9.09, 3.894, 10.735], [13.794, 10.088, 0.606], [12.066, 0.025, 7.295], [13.05, 4.488, 0.562], [2.808, 6.756, 7.619], [2.39, 9.907, 12.721], [7.287, 0.199, 6.074], [6.676, 9.94, 7.255]]}}, "run_times": ["melt and quench on a learned NEP in LAMMPS, and an anneal on PET-MAD-S 1.6, 6 runs (100 atoms): 946 to 1,161 s each on 4 vCPUs (AMD EPYC).", "r²SCAN+rVV10 relaxation in VASP, 6 runs (100 atoms): 587 to 3,113 s each on 16 vCPUs (AMD EPYC, Intel Xeon).", "r²SCAN response to a field in VASP, 4 runs (100 atoms): 1,110 to 2,406 s each on 16 vCPUs (AMD EPYC, Intel Xeon).", "r²SCAN+rVV10 force constants in VASP, 4 runs (100 atoms): 492 to 898 s each on 16 vCPUs (AMD EPYC, Intel Xeon).", "r²SCAN+rVV10 elastic constants in VASP, 6 runs (100 atoms): 821 to 1,316 s each on 16 vCPUs (AMD EPYC, Intel Xeon).", "HSE06 levels in VASP, 4 runs (100 atoms): 160 to 312 s each on 16 vCPUs (AMD EPYC, Intel Xeon).", "r²SCAN optical spectrum in VASP, 4 runs (100 atoms): 554 to 1,021 s each on 16 vCPUs (AMD EPYC, Intel Xeon)."]}